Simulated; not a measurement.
{"formula": "Ni4P3S5", "space_group": "R3", "property": "relaxed structure and formation energy", "method": {"name": "r²SCAN", "program": "dft", "known_error": "On magnetic metals in our tests, it missed measured formation enthalpies by 0.08 eV per atom and volumes by 2% on average. Its competing phases and elements may have used any of our builds. Put on one zero, their energies agreed within 0.13 meV per atom in nine of ten, but about one magnetic run in fifty ended in another state."}, "notes": ["A learned potential took the relaxation's first steps, and DFT finished it. No distortion of lower symmetry was looked for, except any that an order of spins or orbitals brings, so the crystal may be unstable against one.", "The hull is built from a list of measured and predicted phases of these elements, in the same method. Most of those were relaxed by a learned potential and then loosely by DFT, which in a few left the potential's cell as it was.", "In our tests the cohesive energies of 22 transition metals missed by 0.4 eV per atom on average, and a compound carries its elements' errors in proportion.", "The states at the Fermi level are averaged over about 0.1 eV.", "A label such as Ni1 counts that element's sites, in the structure's order.", "Our list of phases has no other structure of this formula, so none was compared.", "r²SCAN can give a metal moments that are too large, or that the real one lacks, and can choose the wrong order."], "caution": "Some of these results are doubtful; see the notes after them.", "structure": {"cell": {"a": 7.913, "c": 9.594}, "sites": [["Ni", "3a", 0, 0, 0], ["Ni", "9b", -0.0006, 0.4929, 0.0049], ["P", "9b", 0.0202, 0.2567, 0.875], ["S", "3a", 0, 0, 0.3964], ["S", "3a", 0, 0, 0.6127], ["S", "9b", 0.0944, 0.6871, 0.8013]], "relaxed_in": "r²SCAN", "before_relaxation": {"source": "a calculated one, made by putting other elements into a structure from the Materials Project or the Crystallography Open Database and relaxing it with the learned potential PET-OMat", "space_group": "R3", "cell": {"a": 7.896, "c": 9.544}, "sites": [["Ni", "3a", 0, 0, 0], ["Ni", "9b", 0.0001, 0.4953, 0.0035], ["P", "9b", 0.0161, 0.2569, 0.874], ["S", "3a", 0, 0, 0.3941], ["S", "3a", 0, 0, 0.6147], ["S", "9b", 0.0943, 0.6879, 0.8004]]}}, "values": {"formation_energy_eV_per_atom": -0.402, "energy_above_hull_meV_per_atom": 54, "cohesive_energy_eV_per_atom": 4.03, "band_gap_eV": 0.0, "states_at_fermi_level_per_eV_per_atom": 0.31, "unenhanced_sommerfeld_coefficient_mJ_per_K2_per_mol_of_atoms": 0.72, "density_g_per_cm3": 4.67, "volume_Å3_per_atom": 14.45, "magnetic_order": "ferrimagnetic", "kind_of_order_is_decided_in_this_method": false, "net_moment_μB_per_formula_unit": 1.11, "dimensions_of_bonding": 3, "is_polar": true, "nearest_neighbours_Å": {"S–S": 2.07, "P–S": 2.13, "Ni–P": 2.29}, "neighbours": {"Ni1": "3 P at 2.29 Å and 3 S at 2.36 Å [NiP₃S₃ octahedron, angles 86 to 95°]", "Ni2": "2 P at 2.31 and 2.32 Å and 4 S (1 at 2.35, 2 at 2.36 and 1 at 2.39 Å) [NiP₂S₄ octahedron, angles 85 to 95°]", "P": "1 S at 2.13 Å and 3 Ni (1 at 2.29, 1 at 2.31 and 1 at 2.32 Å)", "S1": "1 S at 2.07 Å and 3 Ni at 2.36 Å", "S2": "1 S at 2.07 Å and 3 Ni at 2.35 Å", "S3": "1 P at 2.13 Å and 3 Ni (2 at 2.36 and 1 at 2.39 Å)"}, "shortest_distances_of_other_pairs_Å": {"Ni–Ni": 3.88}, "lowest_mixture_of_other_formulas": [{"formula": "NiPS", "space_group": "Pbcn", "share_of_atoms": 0.667, "formation_energy_eV_per_atom": -0.455, "structure_is_by_analogy": true}, {"formula": "Ni3S4", "space_group": "Fd-3m", "share_of_atoms": 0.194, "formation_energy_eV_per_atom": -0.484, "structure_is_from": "the Materials Project"}, {"formula": "NiPS3", "space_group": "C2/m", "share_of_atoms": 0.139, "formation_energy_eV_per_atom": -0.42, "structure_is_from": "the Materials Project"}], "energy_above_that_mixture_meV_per_atom": 54}, "notes_on_the_results": {"notes": ["Through its 3 S, Ni1 shares corners with 6 Ni (Ni–S–Ni 114 to 115°). Through its 4 S, Ni2 shares corners with 8 Ni (Ni–S–Ni 114 to 115°). That count leaves out P.", "The formation energy is relative to ferromagnetic fcc Ni, black P (measured enthalpies usually start from red P or else from white P, which lies higher) and orthorhombic S₈.", "The NiPS in the mixture lies 32 meV per atom below a measured form, which is in space group P2_13 (COD 9012257).", "The magnetic order is undecided, since most of the net moment is that of Ni spins, alone or in chains or layers, on which the other spins' couplings largely cancel, and no order was obtained that differs only in that these alternate.", "A non-collinear magnetic order, of which none was calculated, is likely to be lower.", "In its magnetic order, a distortion strains the crystal by up to 0.3%, which is averaged out in the structure that is given."]}, "run_times": {"relaxation_and_ground_state": ["r²SCAN single point, 2 runs (12 atoms): 11 s (196 k-points, light settings) and 14 s (54 k-points, spin-polarised) on 4 vCPUs (AMD EPYC).", "r²SCAN single point, 14 runs (spin-polarised): from 11 s (12 atoms, 196 k-points, light settings) to 98 s (24 atoms, 324 k-points) on 16 vCPUs (AMD EPYC), summing to 7.7 min.", "r²SCAN relaxation, 3 runs (spin-polarised): from 29 s (12 atoms, 250 k-points, 6 steps) to 66 s (24 atoms, 128 k-points, 5 steps) on 16 vCPUs, summing to 2.2 min.", "r²SCAN single point with band energies (12 atoms, 648 k-points, bands at 580 k-points, spin-polarised): 2.0 min on 16 vCPUs (AMD EPYC).", "Together these used 3.2 vCPU-hours."]}}